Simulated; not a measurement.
{"formula": "GdUH2I4", "space_group": "P-6m2", "property": "effective masses", "method": {"name": "r²SCAN+rVV10 without spin–orbit coupling or phonons, as the bare bands' conductivity masses, averaged over each edge's carriers at 300 K", "program": "The DFT code and BoltzTraP2 26.3.1"}, "notes": ["A carrier's mass is the harmonic mean over directions.", "The distance to the next band is the least at one k-point, among the states within 0.1 eV of the edge.", "The masses are averaged over magnetic domains.", "A density-of-states mass is that of one band with both spins which would hold as many carriers.", "The moments are held in their order, which a real crystal may have lost at 300 K. Another order, even of nearly the same energy, can halve or double a heavy mass.", "Values are capped at 50 mₑ. A heavier mass is only rough, and the interpolation's noise can make it far too light.", "In reality an actinide's 5f bands are much changed by spin–orbit coupling and by correlation, which are left out, so the figures for any edge that is made of them are only a rough guide.", "The remaining notes are on the crystal's structure and ground state.", "A partly filled 5f shell has several states in r²SCAN, and a calculation can end in one that is up to 0.1 eV per atom above the lowest, with another gap and another ranking of the magnetic orders.", "The ground state's moments on uranium are the spins alone, without the orbital moments that spin–orbit coupling brings. The real moments on uranium, and their order, may be quite different, or they may vanish.", "r²SCAN puts the filled 5f levels of uranium too high and the empty ones too low, so the real gap may be much wider than r²SCAN's, as it was by 1.5 to 2 eV in our tests of three dioxides.", "The ground state's two gaps alone don't show whether spin–orbit coupling has inverted the bands.", "With spin–orbit coupling a gap in r²SCAN+rVV10 is usually too narrow, unless the bands are inverted, so it needn't be nearer the real one than the gap without.", "r²SCAN+rVV10 can choose the wrong magnetic order, or give one to a crystal that really has none."], "caution": "Some of these results are doubtful; see the notes after them.", "structure": {"cell": {"a": 4.056, "c": 15.498}, "sites": [["Gd", "1a", 0, 0, 0], ["U", "1b", 0, 0, 0.5], ["H", "1c", "1/3", "2/3", 0], ["H", "1f", "2/3", "1/3", 0.5], ["I", "2h", "1/3", "2/3", 0.3585], ["I", "2i", "2/3", "1/3", 0.1363]], "relaxed_in": "r²SCAN+rVV10", "starting_structure": "a calculated one from the Open Quantum Materials Database"}, "values": {"electron_mass_mₑ": 1.9, "electron_masses_by_direction_mₑ": {"in the ab plane": 1.3, "along c": 32}, "electron_density_of_states_mass_mₑ": 1.1, "effective_density_of_conduction_states_at_300_K_per_cm3": 3e+19, "distance_to_the_next_conduction_band_of_its_spin_eV": 0.07, "distance_to_the_conduction_bottom_of_the_other_spin_eV": 0.14, "hole_mass_mₑ": 9.1, "hole_masses_by_direction_mₑ": {"in the ab plane": 6.1, "along c": "over 50"}, "hole_density_of_states_mass_mₑ": 4.9, "effective_density_of_valence_states_at_300_K_per_cm3": 2.7e+20, "distance_to_the_next_valence_band_of_its_spin_eV": 0.0, "distance_to_the_valence_top_of_the_other_spin_eV": 2.21}, "ground_state": {"method": "r²SCAN+rVV10", "program": "dft", "energy_above_hull_meV_per_atom": 1, "magnetic_order": "ferrimagnetic", "kind_of_order_is_decided_in_this_method": false}, "notes_on_the_results": {"notes": ["Holes: 6.06 mₑ in the ab plane and 7500 along c, with a harmonic mean of 9.08. Their density-of-states mass, that of one band with both spins which would hold as many carriers as all their valleys do, is 4.91 mₑ. At the edge's own wavevector, the next band of its spin lies 0.04 eV lower. Among the states within 0.1 eV of the edge, that vertical distance falls to zero. The other spin's edge lies about 2.21 eV lower.", "HSE06 puts a band edge in another valley, so the masses may differ from these.", "The gap of these bands, 0.48 eV, is well under HSE06's, 1.57, so their edges may be other states than the real ones, or have other shapes.", "The magnetic cell is twice as large as the crystal's primitive cell. That folds the bands, so the next band can be the same one, brought from another wavevector.", "The remaining notes are on the crystal's structure and ground state.", "The magnetic order is undecided, since the lowest states are too close to rank with confidence.", "In its magnetic order, a distortion shifts atoms by up to 0.02 Å, which is averaged out in the structure that is given."], "on_the_method": {"known_error": "We have no test on magnets or on bands as narrow as its holes', whose masses depend strongly on the functional, and whose real carriers often hop as small polarons."}}, "run_times": {"this_property": ["r²SCAN+rVV10 single point with band energies, 5 runs (16 atoms, 200 k-points, spin-polarised): from 11 min (bands at 32 k-points) to 16 min (bands at 119 k-points) on 16 vCPUs (Intel Xeon), summing to 64 min.", "BoltzTraP2, band interpolation and Boltzmann transport (16 atoms, 22 bands, 215 irreducible k-points): 6 s on 4 vCPUs (Intel Xeon).", "Together these used 17 vCPU-hours."]}}